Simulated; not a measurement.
{"film": "Mo", "face": "Mo(110)", "precursor": "Mo(CH2CHCH2)4", "co_reactants": ["chd"], "abbreviations": {"chd": "1,3-cyclohexadiene, C6H8", "C6H6": "benzene, C6H6"}, "about": "A calculated cycle of thermal atomic layer deposition (ALD), in growth on one face of the film itself, so it says nothing of nucleation on another material. Its values are calculated, and use a measurement only where they say so. The precursor and the process may never have been tried, and volatility wasn't calculated. * marks an adsorbed species, (g) a gas and (s) a solid. Formulas show which atoms are joined, and no multiple bonds.", "caveat": "In rev-vdW-DF2's tests of this slab with Cl, CO and an adatom, a finer k-mesh than the energies' moved an energy of adsorption by up to 0.03 eV (1.5%), a wider cell (where the site was the same) by 0.02 eV (0.8%), and more held layers by 0.02 eV (0.9%), where the percentages are of those energies' mean size. ", "series": ["Thermal ALD on Mo(110) with chd, in which the metal's precursor changes", "Thermal ALD on Mo(110) from Mo(CH2CHCH2)4, in which the co-reactant changes", "Thermal ALD from Mo(CH2CHCH2)4 and chd, in which the film or its face changes"], "conditions": "Mo(CH2CHCH2)4 at 10 Pa for 2 s, then chd at 100 Pa for 10 s, each followed by 5 s in vacuum.", "method": {"slab": "The slab was cut from the crystal at rev-vdW-DF2's lattice (a = 3.149 Å), and is 6.7 Å thick, with its lowest 50% of atoms held.", "dft": "Plane-wave PAW DFT in our DFT code. Each adsorbed fragment and each step was calculated alone on a slab about 11 to 14 Å wide. Learned potentials proposed poses and paths, and rev-vdW-DF2 gave the structures and the adsorbates' harmonic vibrations. r²SCAN+rVV10, optB88-vdW and RPBE are single points on those. optB88-vdW is close kin to rev-vdW-DF2, so their agreement shows little. RPBE has no dispersion, and can leave a molecule unbound on those structures, which acts as a false barrier to its landing, so its kinetics means little for bulky precursors.", "network": "The steps were listed by rule: the loss of each ligand, the scissions of small fragments, chosen transfers of H and of ligands, and the ways to volatile products. A step outside that list may be faster. A metal complex or silane that any of our cycles doses is taken only in the pose in which it lands, even where a step makes it on the face. Some have a form that is lower by 0.2 to about 2 eV, so such a step can be far too slow. A larger ligand breaks down only by the one or two routes that a rough search with the learned potential PET-MAD found easiest, and takes H in one order. That choice matters: for one Ru precursor, adding other cycles' carbon fragments cut the growth 7 to 600 times, and the precursor's own deposition thousands of times.", "rates": "Harmonic transition-state theory, on the adsorbates' own modes less a saddle's lowest, with those under 50 cm⁻¹ raised to that, and ideal gases with their full entropy. There's no tunnelling, and equivalent paths count once. Diffusion and a molecule's landing in its adsorbed state are assumed to have no barrier. An atom joins or leaves a solid, with no barrier, as a bare adatom. On a flat face a lone one usually lies well above the solid, so the last ligand may leave more easily at a real step or island. A metal atom can also do so with one of the face's O, as at a kink, and in a further run with one halogen. Either can give etching, which may or may not be real. Where DFT's layers of a compound film's own elements, or of Al or Zn, gather into islands, atoms also pass straight between those and the solids, which can speed etching as well as growth, though a step's values are a lone adatom's. Other atoms first have to leave theirs.", "simulation": "Our own mean-field rate equations, with 15 sites a nm² and nothing fitted to measurements, ran from the clean face for up to 100 cycles. Residues can go on building up for thousands, so even a growth that isn't marked as still changing may later fall, or stop. By-products never return, one with a metal, Si or B but no C or H leaves no faster than its vapour pressure in that functional allows (where it isn't also a reactant, and the calculated solids and 100 Pa of O2 can make it up; RPBE's is often many powers of ten above the others', and can give false etching), and the face keeps its structure. In a cycle, residues stay on top and block the face, and a solid that their chemical potentials favour is only noted. The precursor was also run by itself, on the steps that all its cycles on this face share, and once more with its metal's carbides, nitrides, oxides and phosphides free to grow and one atomic layer of the film within reach. Any carbon of its own can also become graphite, with no barrier, in a third such run, and in no other. In those three its own O, and its N except on a nitride, are crowded as its other fragments are. No other solid has a surface of its own, so the model can miss the growth of an oxide that ends a real window. The cycles ended sooner only where they repeated exactly, or were very slow to integrate. Any others are marked as still changing if their deposit varied by over 5% plus 0.005 atoms a nm² in the last 30, unless they swing. A swing's mean can depend on the time steps. Bare foreign adatoms that are under 1e-20 a site name no solid, unless the face also holds islands of them, or bare carbon chains.", "crowding": "A fragment's binding weakens as in DFT's layers of it, or of one with the same two or more atoms other than H, and steeply beyond the densest, which a small cell can make too sharp for a large ligand. Any other, and NH3, is raised by the layer's spreading pressure times its van der Waals footprint, and if it's volatile by at most its binding. Any attraction in DFT's layers is left out, unless single atoms gather into islands. A gas with a calculated vapour pressure counts as volatile above 1e-4 Pa, a sharp switch that can itself start or stop the growth. Only this cycle's own layers lend their curves, so another cycle on this face may crowd the same fragment differently. A molecule that may lie on top of the layer takes almost no room, so one that evaporates slowly can pile up past a layer. A metal complex's saddle is raised as its reactants are, and any other by the mean of its two sides. There are no hydrogen bonds between unlike species, so NH3 and H2O are hindered too much. In 5678 of our rev-vdW-DF2 calculations of a fragment or a saddle in a layer of another, made after this rule was chosen, the mean rise was 0.52 eV, and 0.80 eV by this rule, whose mean error was 0.50 eV (77% of the rises' mean size). 40% of those layers were of O, CO, Cl or F, and 75% on pure metals. A full layer can jam, since a step's products need their whole size in it, which can give a false lack of growth. Growth can be very sensitive to those sizes: making one residue 7% smaller cut one cycle's a hundredfold, and giving fragments that differ only in H their own sizes, in place of one, moved some onsets by over 200 K, in several functionals alike. The model also assumes that H crowds only H, that bare metal atoms crowd only each other, that a co-reactant's own O, N, halogen, Si, B, Al or Zn species crowd only each other (but for O beside a halide or oxide precursor), and that all the rest crowd each other. In DFT's layers those groups do crowd each other. The assumption stands in for a real layer's defects and for reactions on top of it, so the groups' amounts can add up to more than a real face holds. One further run has a single group. Where a layer was calculated in two cells, and its lone fragment binds more strongly in the wider one than in the narrower, that gain is left out, as is any smaller repulsion."}, "checks_against_measurements": ["This model missed our pass mark against published processes (70% of each outcome right, and temperatures within 50 K, better than guessing their median and 75% in order). So did an earlier version, whose cases guided its changes. It ran at its own doses, on flat faces, and is fitted to no case, but wasn't built blind to any. Growth counted, self-limited or not, at any temperature that the paper tried, unless one foreign solid stayed favoured. The figures are rev-vdW-DF2's. Its new cases are too few for a pass. Of 6 processes that grew the metal, it grew it in 3, but all of those are just old cases with one more dose. In 6 that grew an oxide or a nitride, it grew no metal, but nothing else either. For 7 precursors, its temperatures of decomposition were a mean 219 K from the published ones (42% of the absolute temperature; +162 K with its sign), or 120 K (23%; +40 K) if their carbon can become graphite, against 85 K for guessing their median. Many of the published ones are only upper bounds, and one is disputed. On the old cases, which are no test of the changes, it grew the metal in 19 of the 24 that did (RPBE in 4, and rev-vdW-DF2 in 2 if every adsorbate crowds every other), and wrongly in 3 of the 11 that didn't. It was off by 78 K (16%; +58 K) in 18 lowest reported temperatures of growth, against 47 K for guessing, and by 267 K (50%; +255 K) in 8 of decomposition, or 126 K (24%; +37 K) with graphite, against 86 K. Temperatures outside 50 to 650 °C count as those ends, and without graphite 9 of the 15 precursors didn't decompose below 650 °C. Most of the processes that grew the metal burn the ligands of Ru, Rh or Ir, and none confirms the model's growth from a chloride, or of a silicide or an aluminide.", "Against the tabulated enthalpies of 26 whole reactions of 12 precursors (halides, carbonyls and RuO₄), for each molecule of precursor, the mean absolute error was 1.57 eV (47% of the mean size) in rev-vdW-DF2, 1.59 (47%) in r²SCAN+rVV10, 1.94 (57%) in optB88-vdW and 1.76 (52%) in RPBE. Every one was too far uphill in every method, so the methods' spread doesn't show this error. VASP repeated three of them in all but RPBE, and was a further 0.05 to 0.36 eV uphill (2% to 13% of the error). In rev-vdW-DF2, 93 differences between them of over 0.3 eV (5.1 on average) were 15% off, and 95% had the right sign. So rev-vdW-DF2 missed our pass mark (0.5 eV and 15%). For 3 that burn two precursors' ligands, the mean absolute error was 5.53 eV (8.9% of the mean size) in rev-vdW-DF2, 4.46 (7.1%) in r²SCAN+rVV10, 5.67 (9.1%) in optB88-vdW and 4.88 (7.8%) in RPBE. So rev-vdW-DF2 missed our pass mark (the same).", "Against 15 barriers of small molecules on Ru, Rh, Ir and NiAl, derived from measurements (three are those of functionals that match molecular beams, one of them RPBE), the mean absolute error was 0.41 eV (46% of the mean size) in rev-vdW-DF2, 0.50 (55%) in r²SCAN+rVV10, 0.35 (39%) in optB88-vdW and 0.16 (18%) in RPBE. On average rev-vdW-DF2 put the 7 from the gas 0.56 eV (77%) too low, the 5 splittings on the surface 0.29 eV (31%) too low and the 3 recombinations 0.28 eV (22%) too high. In rev-vdW-DF2, 29 differences between them of over 0.2 eV (0.87 on average) were 58% off, and 86% had the right sign. So rev-vdW-DF2 missed our pass mark (0.2 eV and 25%, with differences under 50% off and 85% right in sign). RPBE met it. Trends between faces are barely tested. No measured case had a halogen, a precursor or a large ligand, or was on Mo or a silicide.", "Against 9 binding energies of H, O and small molecules on Ru, Rh and Ir, derived from measurements, the mean absolute error was 0.33 eV (29% of the mean size) in rev-vdW-DF2, 0.49 (43%) in r²SCAN+rVV10, 0.33 (29%) in optB88-vdW and 0.29 (25%) in RPBE. In rev-vdW-DF2, all of them were too strong. RPBE's error is mostly that of NH₃ and two alkanes, which it binds too weakly or not at all. In rev-vdW-DF2, 7 differences between them of over 0.2 eV (0.61 on average) were 25% off, and 100% had the right sign. So rev-vdW-DF2 missed our pass mark (0.2 eV and 25%, with differences under 50% off and 85% right in sign). Trends between faces are barely tested. No measured case had a halogen, a precursor or a large ligand, or was on Mo or a compound."], "this_network": {"fragments": 55, "steps": {"with a saddle": 66, "with an estimated top": 4, "left out for want of a value": 1}, "layers": 7, "left_out": ["Mo(CH2CHCH2)2* + H* → Mo(CH2CHCH2)* + CH3CHCH2*"]}, "how_steps_are_given": "Each functional's list is the reaction energy and the barrier (electronic, in eV), and log10 of the rate constant per second at 200, 300 and 400 °C. All are for the bare face, and count from reactants that lie apart, so crowding changes them. A rate is the constant times each reactant's coverage, and a landing's is for one site at its dose's pressure. The bonds and the prefactor are rev-vdW-DF2's, and the prefactor goes with the electronic barrier at 300 °C. The lists of fastest steps rank only scissions, chosen transfers and desorption, and not additions or most other reverse steps, which may be faster.", "cycle": {"simulation": "rev-vdW-DF2's at 400 °C", "outcome": "no growth of Mo, with solid C favoured", "route": "A closed route for one unit of film, which doesn't run at any useful rate. It's pieced together from the commonest steps in any of that simulation's cycles, with a preference for taking up a co-reactant and for ordinary by-products.", "net": {"reaction": "Mo(CH2CHCH2)4(g) + 2 chd(g) → Mo(s) + 2 C6H6(g) + 4 CH3CHCH2(g)", "electronic energy, and free energy at 200, 300 and 400 °C with each gas at 1 bar, in eV": {"rev-vdW-DF2": [-2.48, -5.41, -5.99, -6.55], "r²SCAN+rVV10": [-2.43, -5.36, -5.93, -6.5], "optB88-vdW": [-2.48, -5.41, -5.99, -6.55], "RPBE": [-3.88, -6.82, -7.39, -7.96]}, "agreement": "The functionals agree on the sign at 300 °C, where they differ by up to 1.46 eV, or 23% of its mean size.", "by_other_methods": {"about": "Enthalpy at 298 K, partly from measurement. The gases and the solid's free atoms are in each method, in Gaussians, with rev-vdW-DF2's vibrations. The atoms condense by their elements' measured enthalpies of sublimation (CRC Handbook, 2000), and a compound forms from its elements in rev-vdW-DF2. It has no spin–orbit coupling, whose lowering of a heavy atom would put deposition further downhill. No rate or simulation uses it. Against the tabulated enthalpies of 12 reductions of gaseous halides and oxides by H₂, the mean absolute error was 0.46 eV (20% of the mean size) in ωB97M-V, 0.55 (23%) in ωB97M(2) and 0.35 (15%) in CCSD(T). So ωB97M-V missed our pass mark (0.5 eV and 15%). On the 26 reactions by which the slabs' methods were checked, the mean absolute error was 0.72 eV (21% of the mean size) in ωB97M-V, 0.85 (25%) in ωB97M(2) and 0.32 (9.4%) in CCSD(T). On the 3 that burn ligands, the mean absolute error was 1.68 eV (2.7% of the mean size) in ωB97M-V, 1.68 (2.7%) in ωB97M(2) and 0.32 (2.1%) in CCSD(T) (on the 1 that gave a value). No scored case had Rh or Ir.", "enthalpy_at_25_°C_eV": {"CCSD(T)": -2.98, "ωB97M-V": -3.62, "ωB97M(2)": -2.77}}}, "doses": [{"dose": "Mo(CH2CHCH2)4", "sum": "Mo(CH2CHCH2)4(g) + 4 H* → Mo(s) + 4 CH3CHCH2(g)", "steps": [{"step": "Mo(CH2CHCH2)4(g) → Mo(CH2CHCH2)4*", "rev-vdW-DF2": [-2.42, 0.0, 3.7, 3.7, 3.6], "r²SCAN+rVV10": [-2.95, 0.0, 3.7, 3.7, 3.6], "optB88-vdW": [-2.16, 0.0, 3.7, 3.7, 3.6], "RPBE": [-0.26, 0.0, 3.7, 3.7, 3.6]}, {"step": "Mo(CH2CHCH2)4* → Mo(CH2CHCH2)3* + CH2CHCH2*", "rev-vdW-DF2": [-4.38, 0.66, 5.3, 6.6, 7.6], "r²SCAN+rVV10": [-4.62, 0.64, 5.5, 6.8, 7.8], "optB88-vdW": [-4.08, 0.55, 6.5, 7.6, 8.4], "RPBE": [-3.48, 0.44, 7.7, 8.6, 9.3], "bonds_at_the_saddle": "Mo–C 2.67 Å", "log10_prefactor": 12.5}, {"step": "Mo(CH2CHCH2)3* → Mo(CH2CHCH2)2* + CH2CHCH2*", "rev-vdW-DF2": [-1.26, 0.07, 12.2, 12.3, 12.4], "r²SCAN+rVV10": [-1.43, 0.07, 12.2, 12.3, 12.4], "optB88-vdW": [-1.13, 0.08, 12.1, 12.2, 12.3], "RPBE": [-1.07, 0.09, 12.0, 12.1, 12.2], "bonds_at_the_saddle": "Mo–C 2.65 Å", "log10_prefactor": 12.9}, {"step": "Mo(CH2CHCH2)2* → Mo(CH2CHCH2)* + CH2CHCH2*", "rev-vdW-DF2": [0.3, 1.01, 2.2, 4.2, 5.5], "r²SCAN+rVV10": [0.34, 1.11, 1.1, 3.3, 4.8], "optB88-vdW": [0.26, 0.89, 3.5, 5.2, 6.4], "RPBE": [0.18, 0.85, 3.9, 5.6, 6.7], "bonds_at_the_saddle": "Mo–C 3.08 Å", "log10_prefactor": 13.1}, {"step": "Mo(CH2CHCH2)* → Mo* + CH2CHCH2*", "rev-vdW-DF2": [-0.13, 0.54, 6.8, 7.8, 8.5], "r²SCAN+rVV10": [-0.14, 0.53, 6.8, 7.8, 8.5], "optB88-vdW": [-0.15, 0.51, 7.0, 8.0, 8.6], "RPBE": [-0.2, 0.51, 7.0, 8.0, 8.6], "bonds_at_the_saddle": "Mo–C 3.01 Å", "log10_prefactor": 12.5}, {"step": "CH2CHCH2* + H* → CH3CHCH2*", "times": "4", "rev-vdW-DF2": [0.69, 1.01, 2.5, 4.4, 5.8], "r²SCAN+rVV10": [0.79, 1.11, 1.4, 3.6, 5.1], "optB88-vdW": [0.61, 0.99, 2.8, 4.7, 6.0], "RPBE": [0.48, 0.92, 3.5, 5.3, 6.5], "bonds_at_the_saddle": "C–H 1.54 Å", "log10_prefactor": 13.3}, {"step": "CH3CHCH2* → CH3CHCH2(g)", "times": "4", "rev-vdW-DF2": [1.74, 1.74, -0.9, 2.4, 4.6], "r²SCAN+rVV10": [1.98, 1.98, -3.4, 0.3, 2.8], "optB88-vdW": [1.62, 1.62, 0.3, 3.4, 5.5], "RPBE": [0.72, 0.72, 10.0, 11.3, 12.2], "log10_prefactor": 17.6}, {"step": "Mo* → Mo(s)", "reaction_energy_eV": {"rev-vdW-DF2": -1.12, "r²SCAN+rVV10": -1.18, "optB88-vdW": -1.03, "RPBE": -0.99}}]}, {"dose": "chd", "sum": "2 chd(g) → 2 C6H6(g) + 4 H*", "steps": [{"step": "chd(g) → chd*", "times": "2", "rev-vdW-DF2": [-2.67, 0.0, 5.0, 4.9, 4.9], "r²SCAN+rVV10": [-3.04, 0.0, 5.0, 4.9, 4.9], "optB88-vdW": [-2.45, 0.0, 5.0, 4.9, 4.9], "RPBE": [-1.0, 0.0, 5.0, 4.9, 4.9]}, {"step": "chd* → cyclo[CH2CHCHCHCHCH]* + H*", "times": "2", "rev-vdW-DF2": [-0.6, 0.24, 11.7, 12.0, 12.2], "r²SCAN+rVV10": [-0.64, 0.27, 11.3, 11.7, 11.9], "optB88-vdW": [-0.58, 0.27, 11.3, 11.7, 11.9], "RPBE": [-0.53, 0.29, 11.2, 11.5, 11.8], "bonds_at_the_saddle": "C–H 1.52 Å", "log10_prefactor": 14.1}, {"step": "cyclo[CH2CHCHCHCHCH]* → C6H6* + H*", "times": "2", "rev-vdW-DF2": [-0.84, 0.1, 12.9, 13.0, 13.0], "r²SCAN+rVV10": [-0.87, 0.12, 12.7, 12.8, 12.9], "optB88-vdW": [-0.87, 0.12, 12.7, 12.8, 12.9], "RPBE": [-0.83, 0.11, 12.8, 12.9, 12.9], "bonds_at_the_saddle": "C–H 1.43 Å", "log10_prefactor": 13.8}, {"step": "C6H6* → C6H6(g)", "times": "2", "rev-vdW-DF2": [2.52, 2.52, -10.3, -5.6, -2.4], "r²SCAN+rVV10": [2.8, 2.8, -13.3, -8.1, -4.5], "optB88-vdW": [2.33, 2.33, -8.3, -4.0, -1.0], "RPBE": [0.94, 0.94, 6.4, 8.2, 9.4], "log10_prefactor": 16.5}]}]}, "competing_reactions": {"fastest_steps_of_each_reactant_and_ligand": {"Mo(CH2CHCH2)4*": [{"step": "Mo(CH2CHCH2)4* → Mo(CH2CHCH2)3(CH2CHCH)* + H*", "rev-vdW-DF2": [-4.42, 0.53, 7.9, 8.7, 9.4], "r²SCAN+rVV10": [-4.67, 0.66, 6.5, 7.6, 8.4], "optB88-vdW": [-4.1, 0.61, 7.1, 8.1, 8.8], "RPBE": [-3.17, 0.92, 3.7, 5.3, 6.4], "bonds_at_the_saddle": "C–H 1.31 Å", "log10_prefactor": 13.4}, {"step": "Mo(CH2CHCH2)4* → Mo(CH2CHCH2)3* + CH2CHCH2*", "values": "as above"}, {"step": "Mo(CH2CHCH2)4* + H* → Mo(CH2CHCH2)3* + CH3CHCH2*", "note": "Its top isn't a converged saddle, but is held where a learned potential's was. In DFT further bonds parted beyond its top.", "rev-vdW-DF2": [-3.68, -3.5, -0.4, 1.8], "r²SCAN+rVV10": [-3.83, 1.67, -4.3, -1.0, 1.3], "optB88-vdW": [-3.47, 1.55, -3.0, 0.0, 2.2], "RPBE": [-3.0, 1.36, -1.0, 1.7, 3.6], "log10_prefactor": 13.7}, {"step": "Mo(CH2CHCH2)4* → Mo(CH2CHCH2)4(g)", "rev-vdW-DF2": [2.42, 2.42, -12.2, -7.2, -3.6], "r²SCAN+rVV10": [2.95, 2.95, -17.9, -11.8, -7.6], "optB88-vdW": [2.16, 2.16, -9.5, -4.9, -1.7], "RPBE": [0.26, 0.26, 10.7, 11.8, 12.5], "log10_prefactor": 14.1}], "chd*": [{"step": "chd* → cyclo[CH2CHCHCHCHCH]* + H*", "values": "as above"}, {"step": "chd* → chd(g)", "rev-vdW-DF2": [2.67, 2.67, -10.8, -5.8, -2.3], "r²SCAN+rVV10": [3.04, 3.04, -14.8, -9.1, -5.1], "optB88-vdW": [2.45, 2.45, -8.4, -3.8, -0.6], "RPBE": [1.0, 1.0, 7.0, 8.9, 10.2], "log10_prefactor": 17.7}], "CH2CHCH2*": [{"step": "CH2CHCH2* → CH2CHCH* + H*", "rev-vdW-DF2": [-0.37, 0.53, 9.2, 10.0, 10.6], "r²SCAN+rVV10": [-0.41, 0.58, 8.7, 9.6, 10.3], "optB88-vdW": [-0.37, 0.54, 9.1, 9.9, 10.5], "RPBE": [-0.35, 0.57, 8.9, 9.7, 10.4], "bonds_at_the_saddle": "C–H 1.76 Å", "log10_prefactor": 14.7}]}, "the_precursor_alone": {"about": "One dose and purge of the precursor on the clean face at 400 °C, in rev-vdW-DF2's simulation.", "gases_given_off_less_taken_up_per_nm2": {"H2(g)": 12, "Mo(CH2CHCH2)4(g)": -1.2}, "left_on_each_nm2": {"C2*": 6.6, "C*": 0.89}, "one_of_its_routes": "Mo(CH2CHCH2)4(g) → Mo(s) + 10 H2(g) + 6 C2*", "steps": [{"step": "Mo(CH2CHCH2)4(g) → Mo(CH2CHCH2)4*", "values": "as above"}, {"step": "Mo(CH2CHCH2)4* → Mo(CH2CHCH2)3(CH2CHCH)* + H*", "values": "as above"}, {"step": "Mo(CH2CHCH2)3(CH2CHCH)* → Mo(CH2CHCH2)3* + CH2CHCH*", "note": "Its top isn't a converged saddle, but is held where a learned potential's was.", "rev-vdW-DF2": [-0.34, 1.57, -2.0, 0.9, 3.0], "r²SCAN+rVV10": [-0.36, 1.68, -3.2, 0.0, 2.2], "optB88-vdW": [-0.35, 1.44, -0.6, 2.1, 4.0], "RPBE": [-0.66, 1.12, 2.8, 4.9, 6.4], "log10_prefactor": 14.7}, {"step": "Mo(CH2CHCH2)3* → Mo(CH2CHCH2)2* + CH2CHCH2*", "values": "as above"}, {"step": "Mo(CH2CHCH2)2* → Mo(CH2CHCH2)(CH2CHCH)* + H*", "rev-vdW-DF2": [-0.03, 0.62, 7.9, 8.9, 9.6], "r²SCAN+rVV10": [-0.04, 0.68, 7.3, 8.4, 9.1], "optB88-vdW": [-0.09, 0.65, 7.6, 8.7, 9.4], "RPBE": [-0.26, 0.66, 7.5, 8.6, 9.3], "bonds_at_the_saddle": "C–H 1.68 Å", "log10_prefactor": 14.3}, {"step": "Mo(CH2CHCH2)(CH2CHCH)* → Mo(CH2CHCH2)* + CH2CHCH*", "rev-vdW-DF2": [-0.05, 0.9, 3.7, 5.3, 6.4], "r²SCAN+rVV10": [-0.03, 0.95, 3.2, 4.9, 6.1], "optB88-vdW": [-0.02, 0.9, 3.7, 5.3, 6.4], "RPBE": [0.09, 1.02, 2.5, 4.3, 5.6], "bonds_at_the_saddle": "Mo–C 3.18 Å", "log10_prefactor": 13.2}, {"step": "Mo(CH2CHCH2)* → Mo* + CH2CHCH2*", "values": "as above"}, {"step": "CH2CHCH2* → CH2CHCH* + H*", "times": "2", "values": "as above"}, {"step": "CH2CHCH* → CHCHCH* + H*", "times": "4", "rev-vdW-DF2": [-0.43, 0.39, 10.3, 10.8, 11.2], "r²SCAN+rVV10": [-0.51, 0.4, 10.2, 10.7, 11.1], "optB88-vdW": [-0.37, 0.41, 10.0, 10.6, 11.0], "RPBE": [-0.35, 0.4, 10.1, 10.7, 11.1], "bonds_at_the_saddle": "C–H 1.53 Å", "log10_prefactor": 14.2}, {"step": "CHCHCH* → C2H2* + CH*", "times": "4", "rev-vdW-DF2": [-1.16, 0.17, 11.2, 11.5, 11.7], "r²SCAN+rVV10": [-1.32, 0.15, 11.5, 11.8, 11.9], "optB88-vdW": [-1.18, 0.18, 11.1, 11.5, 11.7], "RPBE": [-1.22, 0.16, 11.4, 11.6, 11.9], "bonds_at_the_saddle": "C–C 1.84 Å", "log10_prefactor": 13.1}, {"step": "C2H2* → CHC* + H*", "times": "4", "rev-vdW-DF2": [-0.03, 1.07, 3.5, 5.3, 6.5], "r²SCAN+rVV10": [-0.08, 1.12, 3.0, 4.8, 6.1], "optB88-vdW": [-0.01, 1.1, 3.2, 5.0, 6.3], "RPBE": [0.01, 1.12, 3.0, 4.9, 6.2], "bonds_at_the_saddle": "C–H 1.69 Å", "log10_prefactor": 14.7}, {"step": "CHC* → C2* + H*", "times": "4", "rev-vdW-DF2": [-0.15, 1.0, 3.8, 5.5, 6.6], "r²SCAN+rVV10": [-0.21, 1.02, 3.6, 5.3, 6.5], "optB88-vdW": [-0.14, 1.05, 3.3, 5.1, 6.3], "RPBE": [-0.1, 1.05, 3.3, 5.0, 6.3], "bonds_at_the_saddle": "C–H 1.39 Å", "log10_prefactor": 14.3}, {"step": "CH* → C* + H*", "times": "4", "rev-vdW-DF2": [-0.01, 1.11, 2.3, 4.2, 5.5], "r²SCAN+rVV10": [-0.03, 1.18, 1.5, 3.5, 4.9], "optB88-vdW": [0.04, 1.17, 3.6, 5.0], "RPBE": [0.16, 1.24, 0.9, 3.0, 4.5], "bonds_at_the_saddle": "C–H 1.53 Å", "log10_prefactor": 13.9}, {"step": "2 C* → C2*", "times": "2", "rev-vdW-DF2": [-0.13, 1.65, -4.3, -1.3, 0.9], "r²SCAN+rVV10": [-0.1, 1.72, -5.0, -1.9, 0.4], "optB88-vdW": [-0.21, 1.57, -3.5, -0.6, 1.4], "RPBE": [-0.35, 1.39, -1.5, 1.1, 2.8], "bonds_at_the_saddle": "C–C 2.06 Å", "log10_prefactor": 13.2}, {"step": "2 H* → H2*, with no saddle by assumption", "times": "10", "note": "Many starts of H2* fell apart as they relaxed on the learned potential PET-MAD, so the simulation lets it split and rejoin with no saddle, beside any path that has one. DFT didn't test that.", "reaction_energy_eV": {"rev-vdW-DF2": 1.01, "r²SCAN+rVV10": 1.13, "optB88-vdW": 0.99, "RPBE": 0.95}}, {"step": "H2* → H2(g)", "times": "10", "rev-vdW-DF2": [0.4, 0.4, 10.5, 11.1, 11.6], "r²SCAN+rVV10": [0.49, 0.49, 9.5, 10.3, 10.9], "optB88-vdW": [0.35, 0.35, 11.0, 11.6, 11.9], "RPBE": [0.21, 0.21, 12.6, 12.8, 13.0], "log10_prefactor": 14.7}, {"step": "Mo* → Mo(s)", "values": "as above"}]}, "by_thermodynamics": {"about": "Each reactant's most favourable overall reaction by itself or with the film, whatever its rate, among the calculated solids and this network's gases, by rev-vdW-DF2's free energy at 300 °C.", "Mo(CH2CHCH2)4": {"reaction": "23 Mo(s) + Mo(CH2CHCH2)4(g) → 12 Mo2C(s) + 10 H2(g)", "electronic energy, and free energy at 200, 300 and 400 °C with each gas at 1 bar, in eV": {"rev-vdW-DF2": [-7.78, -15.34, -16.41, -17.52], "r²SCAN+rVV10": [-6.24, -13.8, -14.87, -15.99], "optB88-vdW": [-7.06, -14.62, -15.69, -16.8], "RPBE": [-4.87, -12.42, -13.49, -14.61]}, "agreement": "The functionals agree on the sign at 300 °C, where they differ by up to 2.92 eV, or 19% of its mean size."}, "chd": {"reaction": "12 Mo(s) + chd(g) → 6 Mo2C(s) + 4 H2(g)", "electronic energy, and free energy at 200, 300 and 400 °C with each gas at 1 bar, in eV": {"rev-vdW-DF2": [-3.73, -6.25, -6.57, -6.91], "r²SCAN+rVV10": [-3.1, -5.63, -5.95, -6.29], "optB88-vdW": [-3.42, -5.94, -6.26, -6.61], "RPBE": [-1.94, -4.47, -4.79, -5.13]}, "agreement": "The functionals agree on the sign at 300 °C, where they differ by up to 1.78 eV, or 30% of its mean size."}}, "decomposition_in_the_gas": {"method": "Single points in Gaussian bases in our DFT code, on PBE0-D3(BJ) structures, for the single steps that a search with the learned potential OrbMol-v2 found likeliest. Saddles have transition-state theory's rates, and bonds that break without one a ceiling, from rejoining at every collision. The rates are for 10 Pa of the vapour in 100 Pa of N2, and are forward ones alone, so less is lost where the products rejoin. Surfaces, chains and routes of several steps aren't counted, and can be far faster. Against 5 measured rates of silanes' and aluminium alkyls' eliminations at high pressure, the rates were off by a mean factor of 18.1 in ωB97M-V, 19.8 in PBE0-D3(BJ) and 86.0 in r²SCAN-D4. As free-energy barriers, in ωB97M-V, 8 differences between them of over 0.2 eV (0.68 on average) were 29% off, and 100% had the right sign. So ωB97M-V missed our pass mark (tenfold, with differences under 50% off and 85% right in sign). No transition metal's rate was checked, nor the slowing at low pressure. These rates aren't in the simulation.", "Mo(CH2CHCH2)4": {"fastest_at_400_°C": "Mo(CH2CHCH2)4 → Mo(CH2CHCH2)3 + CH2CHCH2", "doubts": ["Some of these results are doubtful; see the notes after them."], "log10 of a ceiling on the calculated channels' forward rate per second at 200, 300 and 400 °C": {"ωB97M-V": [0.5, 4.2, 6.1], "PBE0-D3(BJ)": [1.8, 5.1, 6.3], "r²SCAN-D4": [3.1, 5.7, 6.5], "ωB97M(2)": [-4.4, 0.2, 3.4], "CCSD(T)": [-3.0, 1.3, 4.3]}, "notes_on_the_results": {"doubts": ["ωB97M-V's energy of Mo(CH2CHCH2)4 → Mo(CH2CHCH2)3 + CH2CHCH2 is 32 kJ/mol below CCSD(T)'s 255 (both electronic), so the main value is unsure.", "The energy of Mo(CH2CHCH2)4 → Mo(CH2CHCH2)3 + CH2CHCH2 by ωB97M(2) lies 44 kJ/mol outside the other functionals' 199 to 223 (all electronic). Either side may be wrong."]}}, "chd": {"fastest_at_400_°C": "chd → cyclo[CH2CHCHCHCHCH] + H", "doubts": ["A molecule with a ring or a multiple bond often falls apart fastest by a shift of hydrogen, a retro-ene step or its ring's opening, which the total lacks."], "log10 of a ceiling on the calculated channels' forward rate per second at 200, 300 and 400 °C": {"ωB97M-V": [-17.9, -11.9, -7.6], "PBE0-D3(BJ)": [-15.8, -10.2, -6.2], "r²SCAN-D4": [-14.8, -9.3, -5.4], "ωB97M(2)": [-18.4, -12.3, -7.9], "CCSD(T)": [-18.5, -12.3, -8.0]}}}}, "simulated_growth": {"about": "Simulated every 25 °C. Growth is the metal's atoms a nm² in the last cycle, and counts from 0.15. It's unlimited, as in chemical vapour deposition, if it's over 30 or if a dose of the precursor by itself still deposits over a quarter as much after 200 to 1,900 s of it, on the shared steps, which lack any traps or routes that this cycle's add. That deposit may then still be changing, by tenfold or more. What one reactant deposits otherwise is named at about that share, and etching is a net loss of the metal. Such rates assume an endless supply of gas. Self-limited growth needn't be saturated, since the cycle may clear the residues that stop a reactant by itself. A window is where growth is self-limited, the metal's share of the deposit is within 9 at.% of the film's, the precursor doesn't go on depositing with its residues, and no foreign solid is named. One is named only if it's favoured at the end of every dose (in unlimited growth, of the precursor's), among the elements and the incomplete set of compounds, nearly all binary, that were calculated. The face also has to hold over one atom a nm² of each of its foreign elements, even if only in whole ligands, so a solid may be favoured within a window too. Of several, the one that gains most for each of its atoms is named, though another may be more stable. All four functionals put every checked deposition from a halide, a carbonyl or RuO4 too far uphill, by about half of its enthalpy's mean size, so a lack of growth, or etching, may be false even where they agree.", "doubt": "As the precursor lands, a ligand already lets go of much of its hold on the metal, so its binding includes that, and its first barriers aren't those of the whole molecule. Whether a search finds such a form is partly chance, and can make similar precursors' binding differ by over 2 eV. The precursor's carbon has no sink in the model's main runs, so any that stays shuts the face, and limits the growth by assumption. A lack of deposition by the precursor alone, or a window's upper end, is therefore no sign that it's stable. In the other limit, if its carbon can also become graphite with no barrier, which may be too easy, the precursor alone first goes on depositing at 225 °C in rev-vdW-DF2. Only bare C atoms and chains become graphite, so any other fragments can jam the face, and delay that by over 100 K. In r²SCAN+rVV10 the equations couldn't be integrated at some temperatures up to 400 °C, which count as giving no growth.", "rev-vdW-DF2": {"outcomes": {"50 to 75 °C": "no growth of Mo, with solid C favoured", "100 °C": "no growth of Mo, with solid MoC favoured", "125 to 650 °C": "no growth of Mo, with solid C favoured"}, "°C": [100, 150, 200, 250, 300, 350, 400], "Mo in a cycle": [0, 0, 0, 0, 0, 0, 0], "Mo from the precursor alone, with no sink for its carbon": [0, 0, 0, 0, 0, 0, 0], "Mo from the precursor alone, if its residues can form solids, and its carbon graphite, with no barrier": [0, 0, 0.084, 1.9, 22, 280, 2600], "C left in broken ligands by its first dose": [3.5, 3.6, 4.3, 13, 14, 14, 14], "at_400_°C_where_the_cycles_give_no_growth": {"left_on_each_nm2": {"C2*": 6.7, "C*": 0.86}, "most_limiting_step": "The face is still slowly filling with C, of which the doses remove less than they bring."}}, "r²SCAN+rVV10": {"outcomes": {"50 to 225 °C": "no growth of Mo, with solid C favoured", "250 °C": "the equations couldn't be integrated", "275 to 650 °C": "no growth of Mo, with solid C favoured"}, "°C": [100, 150, 200, 300, 350, 400], "Mo in a cycle": [0.0089, 0, 0, 0, 0, 0], "Mo from the precursor alone, with no sink for its carbon": [0, 0, 0.027, 0, 0, 0], "Mo from the precursor alone, if its residues can form solids, and its carbon graphite, with no barrier": [0, 0, 0.06, 4.0, 46, 490], "C left in broken ligands by its first dose": [3.8, 4.1, 4.9, 14, 14, 14], "at_400_°C_where_the_cycles_give_no_growth": {"left_on_each_nm2": {"C2*": 6.9, "C*": 0.4}}}, "optB88-vdW": {"outcomes": {"50 to 650 °C": "no growth of Mo, with solid C favoured"}, "°C": [100, 150, 200, 250, 300, 350, 400], "Mo in a cycle": [0, 0, 0, 0, 0, 0, 0], "Mo from the precursor alone, with no sink for its carbon": [0.0094, 0, 0, 0, 0, 0, 0], "Mo from the precursor alone, if its residues can form solids, and its carbon graphite, with no barrier": [0.022, 0.072, 1.7, 22, 380, 4200, 31000], "still_changing_in_the_last_cycle": "75 °C", "where_the_layer_swings_from_cycle_to_cycle_so_that_the_last_ones'_mean_is_given": "275 °C", "C left in broken ligands by its first dose": [4.6, 5.9, 12, 13, 14, 14, 14], "at_400_°C_where_the_cycles_give_no_growth": {"left_on_each_nm2": {"C2*": 6.5, "C*": 1.1}, "most_limiting_step": "The face is still slowly filling with C, of which the doses remove less than they bring."}}, "RPBE": {"outcomes": {"50 to 650 °C": "no growth of Mo, with solid C favoured"}, "°C": [100, 150, 200, 250, 300, 350, 400], "Mo in a cycle": [0, 0, 0, 0, 0, 0, 0], "Mo from the precursor alone, with no sink for its carbon": [0, 0, 0, 0, 0, 0, 0], "Mo from the precursor alone, if its residues can form solids, and its carbon graphite, with no barrier": [0.081, 0.13, 0.21, 0.32, 0.45, 0.63, 0.85], "C left in broken ligands by its first dose": [7.8, 7.1, 7.8, 9.0, 11, 11, 11], "at_400_°C_where_the_cycles_give_no_growth": {"left_on_each_nm2": {"C2*": 5.4, "C*": 0.99}, "most_limiting_step": "The face is still slowly filling with C, of which the doses remove less than they bring."}}, "rev-vdW-DF2, if every adsorbate crowds every other": {"50 to 150 °C": "no growth of Mo, with solid MoC favoured", "175 to 650 °C": "no growth of Mo, with solid C favoured"}}, "one_simulated_cycle": {"about": "Cycle 100 of rev-vdW-DF2's simulation at 400 °C, on each nm². Only the largest amounts are given.", "doses": [{"dose": "Mo(CH2CHCH2)4", "gases_given_off_less_taken_up": {}, "left_after_its_purge": {"C2*": 6.7, "C*": 0.86}}, {"dose": "chd", "gases_given_off_less_taken_up": {"chd(g)": -18, "C6H6(g)": 18, "H2(g)": 18}, "left_after_its_purge": {"C2*": 6.7, "C*": 0.86}}]}, "simulated_window_up_to_400_°C": {"rev-vdW-DF2": "none", "r²SCAN+rVV10": "none", "optB88-vdW": "none", "RPBE": "none", "agreement": "No functional has one.", "rev-vdW-DF2, if every adsorbate crowds every other": "none", "rev-vdW-DF2, if the steps whose tops weren't found have no barrier": "none"}}